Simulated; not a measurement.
{"formula": "Li4ScNp3S8", "space_group": "R-3m", "property": "Mössbauer parameters", "of": {"nucleus": "237Np"}, "method": {"name": "r²SCAN", "program": "dft", "known_error": "In our tests its isomer shifts missed 6 measured ones by 6 mm/s on average, of a range of 92."}, "notes": ["The parameters are for atoms at rest. They are calculated with harder PAW data than usual. Velocities are for the γ ray of 59.54 keV. The coupling is eQVzz, for the ground level's tabulated quadrupole moment Q of +3886 mb (Stone, IAEA, INDC(NDS)-0833, 2021).", "The isomer shift is against NpAl₂, from the density at the nucleus by a straight line that is fitted to the measured shifts of 6 sites. So few sites, of which only one is in a metal, make the known error itself unsure. The one of Np(VI) was missed by 16 mm/s when it was left out of the fit. We haven't compared this nucleus's calculated couplings with measured ones.", "Spin–orbit coupling is left out, which can move the gradients at and beside Np. In our tests it moved some heavy elements' by next to nothing, and Bi's in Bi₂Se₃ by over half.", "The gradients are those of the magnetic state, whose order, uneven filling of the orbitals or slight distortion can give a site a gradient or an asymmetry that the structure's symmetry forbids.", "The remaining notes are on the crystal's structure and ground state.", "A partly filled 5f shell has several states in r²SCAN, and a calculation can end in one that is up to 0.1 eV per atom above the lowest, with another gap and another ranking of the magnetic orders.", "The ground state's moments on neptunium are the spins alone, without the orbital moments that spin–orbit coupling brings. The real moments on neptunium, and their order, may be quite different, or they may vanish.", "r²SCAN puts the filled 5f levels of neptunium too high and the empty ones too low, which can close a gap, and then makes its magnetic order unreliable.", "r²SCAN can give a metal moments that are too large, or that the real one lacks, and can choose the wrong order."], "caution": "The crystal's structure or ground state is in some doubt; see the notes after the results.", "values": {"sites": {"Np": {"isomer_shift_mm_per_s": 19, "quadrupole_coupling_mm_per_s": null}}}, "structure": {"cell": {"a": 7.899, "c": 18.436}, "sites": [["Li", "3a", 0, 0, 0], ["Li", "9e", 0.5, 0, 0], ["Sc", "3b", 0, 0, 0.5], ["Np", "9d", 0.5, 0, 0.5], ["S", "6c", 0, 0, 0.2519], ["S", "18h", 0.1581, 0.8419, 0.5825]], "relaxed_in": "r²SCAN", "starting_structure": "a calculated one from the Alexandria database"}, "ground_state": {"method": "r²SCAN", "program": "dft", "energy_above_hull_meV_per_atom": 40, "magnetic_order": "ferromagnetic", "kind_of_order_is_decided_in_this_method": false}, "notes_on_the_results": {"notes": ["At Np the calculation gives a quadrupole coupling eQVzz of +29.63 mm/s, from Vzz = +15.1 at 71° to its shortest bond (to S) and η = 0.08, with Vzz in 10²¹ V/m².", "No quadrupole coupling is given as a value, since the f shell may be partly filled, and this calculation can't be relied on for which of its orbitals are filled.", "No hyperfine field is given, since at Np it usually comes mostly from the 5f electrons' orbital moment, which needs spin–orbit coupling.", "The remaining notes are on the crystal's structure and ground state.", "The magnetic order is undecided, since the lowest states are too close to rank with confidence.", "The gap depends on the order: in r²SCAN and on the same k-points, another state, with opposed spins and no net moment, has a gap of 0.22 eV.", "The ground state's bands, in r²SCAN, touch or overlap only slightly, and that functional can close a real gap."]}, "run_times": {"this_property": ["r²SCAN single point with electric field gradients (16 atoms, 676 k-points, spin-polarised, 800 eV cutoff): 10 min on 32 vCPUs (Intel Xeon).", "r²SCAN single point with electric field gradients (16 atoms, 7×7×7 k-mesh, spin-polarised, 800 eV cutoff): 12 min on 16 vCPUs (Intel Xeon).", "Together these used 8.6 vCPU-hours."]}}